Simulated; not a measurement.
{"formula": "La3Ni8Rh", "space_group": "R-3m", "property": "relaxed structure and formation energy", "method": {"name": "r²SCAN", "program": "dft", "known_error": "On magnetic metals in our tests, it missed measured formation enthalpies by 0.08 eV per atom and volumes by 2% on average. Its competing phases and elements may have used any of our builds. Put on one zero, their energies agreed within 0.13 meV per atom in nine of ten, but about one magnetic run in fifty ended in another state."}, "notes": ["A learned potential took the relaxation's first steps, and DFT finished it. No distortion of lower symmetry was looked for, except any that an order of spins or orbitals brings, so the crystal may be unstable against one.", "The hull is built from a list of measured and predicted phases of these elements, in the same method. Most of those were relaxed by a learned potential and then loosely by DFT, which in a few left the potential's cell as it was.", "In our tests the cohesive energies of 22 transition metals missed by 0.4 eV per atom on average, and a compound carries its elements' errors in proportion.", "The states at the Fermi level are averaged over about 0.1 eV.", "A label such as La1 counts that element's sites, in the structure's order.", "The formation energy is relative to double hcp La, ferromagnetic fcc Ni and fcc Rh.", "Our list of phases has no other structure of this formula, so none was compared."], "caution": "Some of these results are doubtful; see the notes after them.", "structure": {"cell": {"a": 5.022, "c": 25.409}, "sites": [["La", "3a", 0, 0, 0], ["La", "6c", 0, 0, 0.1374], ["Ni", "6c", 0, 0, 0.333], ["Ni", "18h", 0.1659, 0.8341, 0.256], ["Rh", "3b", 0, 0, 0.5]], "relaxed_in": "r²SCAN", "before_relaxation": {"source": "a calculated one from the Open Quantum Materials Database", "space_group": "R-3m", "cell": {"a": 5.048, "c": 25.507}, "sites": [["La", "3a", 0, 0, 0], ["La", "6c", 0, 0, 0.1377], ["Ni", "6c", 0, 0, 0.3327], ["Ni", "18h", 0.166, 0.834, 0.2548], ["Rh", "3b", 0, 0, 0.5]]}}, "values": {"formation_energy_eV_per_atom": -0.326, "energy_above_hull_meV_per_atom": 16, "cohesive_energy_eV_per_atom": 4.86, "band_gap_eV": 0.0, "states_at_fermi_level_per_eV_per_atom": 0.58, "unenhanced_sommerfeld_coefficient_mJ_per_K2_per_mol_of_atoms": 1.37, "density_g_per_cm3": 8.88, "volume_Å3_per_atom": 15.42, "magnetic_order": "ferromagnetic", "kind_of_order_is_decided_in_this_method": false, "net_moment_μB_per_formula_unit": 1.75, "dimensions_of_bonding": 3, "is_polar": false, "nearest_neighbours_Å": {"Ni–Ni": 2.43, "Ni–Rh": 2.7, "La–Ni": 2.9}, "neighbours": {"La1": "18 Ni (6 at 2.90 and 12 at 3.19 Å) and 2 La at 3.49 Å", "La2": "9 Ni (6 at 2.94 and 3 at 3.34 Å), 3 Rh at 2.99 Å and 4 La (3 at 3.26 and 1 at 3.49 Å)", "Ni1": "9 Ni (3 at 2.43, 3 at 2.45 and 3 at 2.90 Å) and 3 La at 2.90 Å", "Ni2": "6 Ni at 2.43 to 2.52 Å, 1 Rh at 2.70 Å and 5 La (2 at 2.94, 2 at 3.19 and 1 at 3.34 Å) [icosahedron]", "Rh": "6 Ni at 2.70 Å and 6 La at 2.99 Å [icosahedron]"}, "lowest_mixture_of_other_formulas": [{"formula": "La5Ni19", "space_group": "R-3m", "share_of_atoms": 0.667, "formation_energy_eV_per_atom": -0.252, "structure_is_by_analogy": true}, {"formula": "LaNi5", "space_group": "P6/mmm", "share_of_atoms": 0.167, "formation_energy_eV_per_atom": -0.235, "structure_is_from": "the Materials Project"}, {"formula": "LaRh", "space_group": "P6_3/mmc", "share_of_atoms": 0.167, "formation_energy_eV_per_atom": -0.812, "structure_is_from": "Alexandria"}], "energy_above_that_mixture_meV_per_atom": 16}, "notes_on_the_results": {"notes": ["The relaxed crystal is itself among the listed phases, one from OQMD.", "The magnetic order is undecided, since the lowest states are too close to rank with confidence. DFT often gives a metal weak moments that the real one lacks, so this one's may not be real."]}, "run_times": {"relaxation_and_ground_state": ["The learned potential PET-OMat, first guess at the structure, which DFT may not use (12 atoms): 10 s on 4 vCPUs (AMD EPYC).", "r²SCAN single point, 7 runs (12 atoms): from 12 s (49 k-points, spin-polarised) to 35 s (196 k-points, spin-polarised, light settings) on 4 vCPUs (AMD EPYC), summing to 2.8 min.", "r²SCAN single point, 25 runs (spin-polarised): from 13 s (12 atoms, 196 k-points, light settings) to 1.9 min (24 atoms, 128 k-points, light settings) on 16 vCPUs, summing to 12 min.", "r²SCAN relaxation (12 atoms, 242 k-points, spin-polarised, 5 steps): 17 s on 16 vCPUs (AMD EPYC).", "r²SCAN single point, 2 runs (12 atoms, 196 k-points, spin-polarised, light settings): 7.8 to 8.7 min each on 4 vCPUs (AMD EPYC).", "r²SCAN single point, 6 runs (spin-polarised, light settings): from 24 s (24 atoms, 98 k-points) to 7.4 min (12 atoms, 196 k-points) on 16 vCPUs (AMD EPYC), summing to 22 min.", "r²SCAN single point with band energies (12 atoms, 512 k-points, bands at 150 k-points, spin-polarised): 30 s on 16 vCPUs (AMD EPYC).", "Together these used 11 vCPU-hours."]}}